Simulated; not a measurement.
{"formula": "InCl", "space_group": "Cmcm", "property": "band gap", "method": {"name": "HSE06, without phonons or spin–orbit coupling, but for the values that name the coupling", "program": "dft", "known_error": "In our tests on 31 oxides and halides of Zn, Cd, Ga, In, Ge, Sn or Sb, HSE06's gap was nearly always narrower than the measured one, by 0.55 eV on average."}, "notes": ["HSE06's band edges were sought on its k-mesh, at points where the ground state's bands lie at or near their edges, and where its own levels pointed to a narrower gap. So a place that symmetry doesn't fix is usually taken from those bands, and is only rough.", "Coordinates of k are in the reciprocal axes of the conventional cell."], "values": {"band_gap_eV": 1.44, "gap_type": "indirect", "valence_top_at": "near k = (0.52, 0.02, 0)", "conduction_bottom_at": "near k = (0, 1, 0.33)", "least_direct_gap_eV": 1.57, "least_direct_gap_at": "near k = (0.47, 0, 0)", "band_gap_with_spin_orbit_eV": 1.42}, "structure": {"cell": {"a": 4.187, "b": 12.122, "c": 4.434}, "sites": [["In", "4c", 0, 0.1075, 0.25], ["Cl", "4c", 0, 0.3395, 0.25]], "relaxed_in": "r²SCAN+rVV10", "starting_structure": "a calculated one from the Materials Project"}, "ground_state": {"method": "r²SCAN+rVV10", "program": "dft", "energy_above_hull_meV_per_atom": 7, "band_gap_eV": 1.11, "magnetic_order": "none"}, "notes_on_the_results": {"notes": ["The gap with spin–orbit coupling is HSE06's, less the 0.02 eV that the coupling takes from the gap in r²SCAN on this structure.", "The remaining notes are on the crystal's structure and ground state.", "The crystal's relaxation began in space group Cmc2_1 with 4 atoms in the primitive cell, and ended within 0.03 Å of the higher symmetry of space group Cmcm."]}, "run_times": {"this_property": ["HSE06 single point with band energies (4 atoms, 144 k-points, bands at 3 k-points): 13 s on 16 vCPUs (AMD EPYC).", "r²SCAN single point, 2 runs (4 atoms): 5 s (100 k-points) and 8 s (324 k-points) on 4 vCPUs (AMD EPYC).", "r²SCAN single point with band energies, 3 runs (4 atoms, 100 k-points): from 5 s (bands at 31 k-points) to 7 s (bands at 106 k-points) on 4 vCPUs (AMD EPYC), summing to 17 s.", "r²SCAN+SOC single point with band energies (4 atoms, 100 k-points, with a search for the band edges over many further k-points): 6 s on 16 vCPUs (AMD EPYC).", "Together these used 7.1 vCPU-minutes.", "Of these, the runs added for a study of the band edges with spin–orbit coupling (methods run: r²SCAN, r²SCAN+SOC) used 3.6 vCPU-minutes.", "A calculation may also rest on runs that weren't added for it."]}}